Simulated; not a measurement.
{"formula": "Tl2ReBr2Cl4", "space_group": "I4/mmm", "property": "magnetic ordering temperature, exchange couplings and magnons", "method": {"name": "r²SCAN+rVV10 fit to collinear orders' energies, with a classical Monte Carlo", "program": "The DFT code and UppASD 6.0.2", "known_error": "On insulators in our tests, it came within a quarter of the measured ordering temperature for 8 of 17, and was mostly too high."}, "notes": ["The couplings are from the energies of collinear orders, with the relaxed crystal held. 10 runs were made, in cells of up to 36 atoms. The k-meshes have 12 to 24 points.", "The magnons are from linear spin-wave theory without anisotropy.", "The Curie–Weiss temperature is much rougher than an ordering temperature, and can have the wrong sign where couplings compete.", "A coupling's neighbours are the number of such pairs that an atom of its first site has, on average.", "With the same couplings, quantum spins S would have mean-field and Curie–Weiss temperatures (S + 1)/S times as large as these classical ones.", "The values leave out spin–orbit coupling.", "The remaining notes are on the crystal's structure and ground state.", "Without a U, the gap in r²SCAN+rVV10 of a compound with moments on an open d shell can be several times too narrow.", "With spin–orbit coupling a gap in r²SCAN+rVV10 is usually too narrow, so it needn't be nearer the real one than the gap without.", "The magnetic orders were compared without spin–orbit coupling, which is strong on Re, and can change which is lowest.", "r²SCAN+rVV10 can choose the wrong magnetic order, or give one to a crystal that really has none."], "caution": "Some of these results are doubtful; see the notes after them.", "values": {"neel_temperature_K": 26, "mean_field_temperature_K": 48, "curie_weiss_temperature_K": -118, "model_keeps_the_order": true, "magnon_bandwidth_meV": 14, "fastest_magnon_speed_km_per_s": 11, "slowest_magnon_speed_km_per_s": 3.0, "mean_spins_with_what_they_induce_μB": {"Re": 3.0}, "chief_couplings": [{"pair": "Re–Re", "distance_Å": 6.96, "neighbours": 4, "spins": "parallel", "J_meV": -2.27}, {"pair": "Re–Re", "distance_Å": 7.03, "neighbours": 8, "spins": "opposed", "J_meV": -2.69}]}, "structure": {"cell": {"a": 6.962, "c": 10.051}, "sites": [["Tl", "4d", 0, 0.5, 0.25], ["Re", "2a", 0, 0, 0], ["Br", "4e", 0, 0, 0.2498], ["Cl", "8h", 0.2391, 0.2391, 0]], "relaxed_in": "r²SCAN+rVV10", "starting_structure": "a calculated one from the Alexandria database"}, "ground_state": {"method": "r²SCAN+rVV10", "program": "dft", "energy_above_hull_meV_per_atom": 1, "magnetic_order": "antiferromagnetic"}, "notes_on_the_results": {"notes": ["They are fitted to E = −Σ J e·e over pairs of unit vectors, so a positive J favours parallel spins. There are 2 couplings, out to 7.0 Å, which take in those of longer bonds. The fit misses the energies by 0.11 meV per spin, where those energies span 22 meV per spin.", "All of one atom's couplings add up to: Re +12.4 meV. In such a sum each counts as positive where it favours this order. In the model, parallel spins lie 21 meV per spin above this order, with the structure held.", "In the model this order is stable against every small turn, so no spiral, canting or other order lies lower.", "Couplings that oppose this order cancel 42% of those that favour it. The Monte Carlo's figure is sensitive to errors in that share.", "The remaining notes are on the crystal's structure and ground state.", "The crystal's relaxation began in space group C2/m with 9 atoms in the primitive cell, and ended within 0.03 Å of the higher symmetry of space group I4/mmm."]}, "run_times": {"this_property": ["r²SCAN+rVV10 single point, 10 runs (spin-polarised): from 7 s (18 atoms, 24 k-points) to 31 s (36 atoms, 12 k-points) on 16 vCPUs (Intel Xeon), summing to 2.1 min.", "UppASD, classical Heisenberg Monte Carlo temperature scan with the model's ground state and spin waves (2 spins and 12 couplings per cell, supercells of some thousands of spins): 17 s on 16 vCPUs (AMD EPYC).", "Together these used 38 vCPU-minutes."]}}